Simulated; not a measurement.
{"formula": "Na4CdP2", "space_group": "R-3m", "property": "band gap", "method": {"name": "HSE06, without phonons or spin–orbit coupling, but for the values that name the coupling", "program": "dft", "known_error": "In our tests on 150 semiconductors to which it gave 1 to 4 eV, HSE06 missed the measured gap by 0.3 eV on average, and was up to about 1 eV too narrow in ionic ones."}, "notes": ["Coordinates of k are in the reciprocal axes of the conventional cell."], "values": {"band_gap_eV": 1.46, "gap_type": "indirect", "valence_top_at": "zone-boundary point k = (0, 0, 1.5)", "conduction_bottom_at": "Γ", "least_direct_gap_eV": 1.61, "least_direct_gap_at": "Γ", "band_gap_with_spin_orbit_eV": 1.44}, "structure": {"cell": {"a": 4.968, "c": 25.486}, "sites": [["Na", "6c", 0, 0, 0.2065], ["Na", "6c", 0, 0, 0.4057], ["Cd", "3a", 0, 0, 0], ["P", "6c", 0, 0, 0.0938]], "relaxed_in": "r²SCAN+rVV10", "starting_structure": "a calculated one from the Materials Project"}, "ground_state": {"method": "r²SCAN+rVV10", "program": "dft", "energy_above_hull_meV_per_atom": 19, "band_gap_eV": 1.15, "magnetic_order": "none"}, "notes_on_the_results": {"notes": ["The gap with spin–orbit coupling is HSE06's, less the 0.02 eV that the coupling takes from the gap in r²SCAN on this structure."]}, "run_times": {"this_property": ["HSE06 single point with band energies (7 atoms, 108 k-points, bands at 2 k-points): 18 s on 16 vCPUs (AMD EPYC).", "r²SCAN single point, 2 runs (7 atoms): 6 s (50 k-points) and 9 s (256 k-points) on 4 vCPUs (AMD EPYC).", "r²SCAN single point with band energies, 2 runs (7 atoms, 50 k-points): 6 s (bands at 13 k-points) and 10 s (bands at 56 k-points) on 4 vCPUs (AMD EPYC).", "r²SCAN+SOC single point with band energies (7 atoms, 50 k-points, with a search for the band edges over many further k-points): 6 s on 16 vCPUs (AMD EPYC).", "Together these used 8.5 vCPU-minutes.", "Of these, the runs added for a study of the band edges with spin–orbit coupling (methods run: r²SCAN, r²SCAN+SOC) used 3.7 vCPU-minutes.", "A calculation may also rest on runs that weren't added for it."]}}